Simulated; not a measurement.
{"formula": "HoAu2", "space_group": "I4/mmm", "property": "Bader charges", "method": {"name": "r²SCAN, with Bader's analysis of the density", "program": "our DFT code", "known_error": "In our tests on ten compounds of lanthanides with 4f in the core, our DFT code's charge on the lanthanide was 0.03 to 0.08 e higher than VASP's, and no other element's differed by more."}, "notes": ["A Bader charge is not an oxidation state: in a salt it's usually smaller, and in an alloy it also counts how the atoms share the space.", "Our own script averages the atoms' charges, and gives any maximum of the density on a bond between two like atoms of a non-metal or metalloid to those atoms.", "Electrons between the atoms, as in an electride, count as an atom's unless the density has a maximum there.", "The values leave out spin–orbit coupling.", "The remaining notes are on the crystal's structure and ground state.", "Ho is calculated as trivalent, with its 4f electrons held in the core, so their moment and levels are left out. Its PAW file is pslibrary's, regenerated with an added f projector that was set by agreement with VASP.", "The ground state's values with spin–orbit coupling are our DFT code's without it, plus the changes that VASP finds in r²SCAN, since our DFT code can't add it with our PAW files that hold 4f electrons in the core."], "values": {"mean_charges_e": {"Ho": 1.72, "Au": -0.86}, "mean_basin_volumes_Å3": {"Ho": 14.8, "Au": 23.3}}, "structure": {"cell": {"a": 3.701, "c": 8.955}, "sites": [["Ho", "2a", 0, 0, 0], ["Au", "4e", 0, 0, 0.3352]], "relaxed_in": "r²SCAN", "starting_structure": "a measured one from the Crystallography Open Database"}, "ground_state": {"method": "r²SCAN", "program": "our DFT code", "energy_above_hull_meV_per_atom": 0, "magnetic_order_without_4f_moments": "none"}, "run_times": {"this_property": ["Our DFT code, r²SCAN single point with Bader charges (3 atoms, 3,888 k-points): 16 s on 4 vCPUs (AMD EPYC)."]}}